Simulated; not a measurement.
{"formula": "BaYbAsBr", "space_group": "R3m", "property": "relaxed structure and formation energy", "method": {"name": "r²SCAN+rVV10", "program": "dft", "known_error": "On compounds with a large volume per atom in our tests, it missed measured formation enthalpies by 0.06 eV per atom and volumes by 1.7% on average. Its competing phases and elements may have used any of our builds. Put on one zero, their energies agreed within 0.13 meV per atom in nine of ten, but about one magnetic run in fifty ended in another state."}, "notes": ["A learned potential took the relaxation's first steps, and DFT finished it. No distortion of lower symmetry was looked for, except any that an order of spins or orbitals brings, so the crystal may be unstable against one.", "The hull is built from a list of measured and predicted phases of these elements, in the same method. Most of those were relaxed by a learned potential and then loosely by DFT, which in a few left the potential's cell as it was.", "The formation energy is relative to bcc Ba, fcc Yb, grey As and solid Br₂.", "Our list of phases has no other structure of this formula, so none was compared.", "r²SCAN binds trivalent Yb too weakly, by about 0.6 eV for each Yb atom beyond its usual error, and divalent YbCl₂ by 0.4, in our tests against measurement."], "caution": "Some of these results are doubtful; see the notes after them.", "structure": {"cell": {"a": 4.442, "c": 22.087}, "sites": [["Ba", "3a", 0, 0, 0], ["Yb", "3a", 0, 0, 0.4795], ["As", "3a", 0, 0, 0.7519], ["Br", "3a", 0, 0, 0.2312]], "relaxed_in": "r²SCAN+rVV10", "before_relaxation": {"source": "a calculated one from the Open Quantum Materials Database", "space_group": "R3m", "cell": {"a": 4.528, "c": 22.538}, "sites": [["Ba", "3a", 0, 0, 0], ["Yb", "3a", 0, 0, 0.4765], ["As", "3a", 0, 0, 0.7482], ["Br", "3a", 0, 0, 0.2296]]}}, "values": {"formation_energy_eV_per_atom": -1.779, "energy_above_hull_meV_per_atom": 90, "cohesive_energy_eV_per_atom": 4.03, "band_gap_eV": 0.0, "states_at_fermi_level_per_eV_per_atom": null, "unenhanced_sommerfeld_coefficient_mJ_per_K2_per_mol_of_atoms": null, "density_g_per_cm3": 6.14, "volume_Å3_per_atom": 31.45, "magnetic_order": "ferromagnetic", "kind_of_order_is_decided_in_this_method": false, "net_moment_μB_per_formula_unit": 0.05, "formation_energy_with_spin_orbit_eV_per_atom": -1.769, "band_gap_with_spin_orbit_eV": 0.0, "states_at_fermi_level_with_spin_orbit_per_eV_per_atom": null, "dimensions_of_bonding": 3, "is_polar": true, "nearest_neighbours_Å": {"Yb–As": 2.9, "Ba–As": 3.18, "Yb–Br": 3.18}, "neighbours": {"Ba": "3 As at 3.18 Å and 3 Br at 3.42 Å [BaAs₃Br₃ octahedron, angles 81 to 95°]", "Yb": "3 As at 2.90 Å and 3 Br at 3.18 Å [YbAs₃Br₃ octahedron, angles 85 to 100°]", "As": "3 Yb at 2.90 Å and 3 Ba at 3.18 Å", "Br": "3 Yb at 3.18 Å and 3 Ba at 3.42 Å"}, "lowest_mixture_of_other_formulas": [{"formula": "Yb4As3", "space_group": "I-43d", "share_of_atoms": 0.438, "formation_energy_eV_per_atom": -1.538, "structure_is_from": "the Materials Project"}, {"formula": "Ba3AsBr2", "space_group": "C2/m", "share_of_atoms": 0.375, "formation_energy_eV_per_atom": -1.912, "structure_is_by_analogy": true}, {"formula": "BaBr2", "space_group": "Pnma", "share_of_atoms": 0.188, "formation_energy_eV_per_atom": -2.556, "structure_is_from": "the Materials Project"}], "energy_above_that_mixture_meV_per_atom": 90}, "notes_on_the_results": {"notes": ["The values with spin–orbit coupling rest on a further run, with no atom moved and the spins started along c. All the others leave it out. The states vary steeply with energy near the Fermi level, so their average can be far from the density at that level itself.", "Through its 3 As and 3 Br, Ba shares edges with 6 Ba and 6 Yb, and corners with 6 Yb. Through its 3 As and 3 Br, Yb shares edges with 6 Ba and 6 Yb, and corners with 6 Ba.", "The magnetic order is undecided, since no order with opposed spins was tried. DFT often gives a metal weak moments that the real one lacks, so this one's may not be real.", "It has no gap, as the valence and conduction bands overlap, by at least 0.11 eV. r²SCAN puts ytterbium's filled 4f states too high, which often closes a gap, and then makes its magnetic order unreliable. In that functional the crystal's electrons nearly fill whole bands, so the real one may well be a semiconductor.", "Its moment on Yb probably comes from its 4f states lying too high, since divalent Yb has none.", "No value is given for the states at the Fermi level or the Sommerfeld coefficient, since the states vary too steeply with energy there for an average to describe them."]}, "run_times": {"relaxation_and_ground_state": ["The learned potential PET-MAD, first guess at the structure, which DFT may not use (4 atoms): 8 s on 4 vCPUs (AMD EPYC).", "r²SCAN+rVV10 single point, 3 runs (4 atoms): from 8 s (256 k-points, light settings) to 16 s (256 k-points, spin-polarised, light settings) on 4 vCPUs (Intel Xeon), summing to 40 s.", "r²SCAN+rVV10 relaxation, 3 runs (4 atoms): from 20 s (256 k-points, spin-polarised, 6 steps) to 44 s (1,728 k-points, spin-polarised, 4 steps) on 16 vCPUs (Intel Xeon), summing to 1.7 min.", "r²SCAN+rVV10 single point (4 atoms, 256 k-points, spin-polarised, light settings): 40 s on 4 vCPUs (Intel Xeon).", "r²SCAN+rVV10 single point with band energies (4 atoms, 1,728 k-points, bands at 180 k-points, spin-polarised): 41 s on 16 vCPUs (Intel Xeon).", "r²SCAN+rVV10 single point with density of states (4 atoms, 1,323 k-points, spin-polarised): 36 s on 16 vCPUs (Intel Xeon).", "r²SCAN+rVV10+SOC single point with density of states (4 atoms, 1,323 k-points): 53 s on 16 vCPUs (Intel Xeon).", "Together these used 67 vCPU-minutes."]}}